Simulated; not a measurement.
{"formula": "YIr2Ga5", "space_group": "Immm", "property": "relaxed structure and formation energy", "method": {"name": "r²SCAN", "program": "dft", "known_error": "On alloys and other crystals with few anions or none in our tests, it missed measured formation enthalpies by 0.05 eV per atom and volumes by 1.5% on average. Its competing phases and elements may have used any of our builds. Put on one zero, their energies agreed within 0.13 meV per atom in nine of ten, but about one magnetic run in fifty ended in another state."}, "notes": ["The values with spin–orbit coupling rest on a further run, with no atom moved. All the others leave it out.", "The hull is built from a list of measured and predicted phases of these elements, in the same method. Most of those were relaxed by a learned potential and then loosely by DFT, which in a few left the potential's cell as it was.", "In our tests the cohesive energies of 22 transition metals missed by 0.4 eV per atom on average, and a compound carries its elements' errors in proportion.", "The states at the Fermi level are averaged over about 0.1 eV.", "A label such as Ga1 counts that element's sites, in the structure's order.", "The formation energy is relative to hcp Y (ferromagnetic in r²SCAN, unlike the real metal; the moments lower that metal by about 40 meV per Y atom), fcc Ir and α-Ga.", "Our list of phases has no other structure of this formula, so none was compared."], "structure": {"cell": {"a": 3.849, "b": 7.439, "c": 9.811}, "sites": [["Y", "2a", 0, 0, 0], ["Ir", "4j", 0.5, 0, 0.2539], ["Ga", "2d", 0.5, 0, 0.5], ["Ga", "8l", 0, 0.1968, 0.3518]], "relaxed_in": "r²SCAN", "before_relaxation": {"source": "a guess, made by putting other elements into a known structure and scaling its cell", "space_group": "Immm", "cell": {"a": 4.098, "b": 7.018, "c": 9.986}, "sites": [["Y", "2a", 0, 0, 0], ["Ir", "4j", 0.5, 0, 0.2698], ["Ga", "2d", 0.5, 0, 0.5], ["Ga", "8l", 0, 0.1915, 0.3364]]}}, "values": {"formation_energy_eV_per_atom": -0.583, "energy_above_hull_meV_per_atom": 130, "cohesive_energy_eV_per_atom": 4.65, "band_gap_eV": 0.0, "states_at_fermi_level_per_eV_per_atom": 0.38, "unenhanced_sommerfeld_coefficient_mJ_per_K2_per_mol_of_atoms": 0.9, "density_g_per_cm3": 9.72, "volume_Å3_per_atom": 17.56, "magnetic_order": "none", "formation_energy_with_spin_orbit_eV_per_atom": -0.574, "band_gap_with_spin_orbit_eV": 0.0, "states_at_fermi_level_with_spin_orbit_per_eV_per_atom": 0.36, "dimensions_of_bonding": 3, "is_polar": false, "nearest_neighbours_Å": {"Ir–Ga": 2.41, "Y–Ir": 3.15}, "neighbours": {"Y": "4 Ir at 3.15 Å, 14 Ga (8 at 3.30, 2 at 3.72 and 4 at 3.75 Å) and 2 Y at 3.85 Å", "Ir": "7 Ga (1 at 2.41, 2 at 2.48 and 4 at 2.60 Å) and 2 Y at 3.15 Å", "Ga1": "2 Ir at 2.41 Å (180° apart), 8 Ga at 2.82 Å and 2 Y at 3.72 Å", "Ga2": "3 Ir (1 at 2.48 and 2 at 2.60 Å), 6 Ga at 2.82 to 2.93 Å and 2 Y at 3.30 Å"}, "shortest_distances_of_other_pairs_Å": {"Ir–Ir": 3.85}, "lowest_mixture_of_other_formulas": [{"formula": "Y2Ir3Ga9", "space_group": "Cmcm", "share_of_atoms": 0.729, "formation_energy_eV_per_atom": -0.739, "structure_is_from": "the Materials Project"}, {"formula": "Ir3Ga5", "space_group": "P-4n2", "share_of_atoms": 0.167, "formation_energy_eV_per_atom": -0.517, "structure_is_from": "the Materials Project"}, {"formula": "Y2Ir3Ga5", "space_group": "Ibam", "share_of_atoms": 0.104, "formation_energy_eV_per_atom": -0.843, "structure_is_from": "Alexandria"}], "energy_above_that_mixture_meV_per_atom": 130}, "notes_on_the_results": {"notes": ["DFT reaches this structure both by itself and after a learned potential has taken the relaxation's first steps. No distortion of lower symmetry was looked for, except any that an order of spins or orbitals brings, so the crystal may be unstable against one.", "No lower state came from starting with parallel or opposed spins."]}, "run_times": {"relaxation_and_ground_state": ["The learned potential PET-MAD, first guess at the structure, which DFT may not use (8 atoms): 14 s on 4 vCPUs (AMD EPYC).", "r²SCAN single point, 9 runs (8 atoms): from 9 s (81 k-points, spin-polarised) to 19 s (288 k-points, spin-polarised, light settings) on 4 vCPUs (AMD EPYC), summing to 1.9 min.", "r²SCAN single point, 4 runs (16 atoms, spin-polarised, light settings): from 10 s (144 k-points) to 15 s (150 k-points) on 16 vCPUs (AMD EPYC), summing to 52 s.", "r²SCAN relaxation, 2 runs (8 atoms): 14 s (288 k-points, 7 steps) and 15 s (640 k-points, 6 steps) on 16 vCPUs (AMD EPYC).", "r²SCAN relaxation, 2 runs (8 atoms, 135 k-points): 10 s (2 steps) and 15 s (6 steps) on 4 vCPUs (AMD EPYC).", "r²SCAN single point with band energies (8 atoms, 320 k-points, bands at 286 k-points): 10 s on 16 vCPUs (AMD EPYC).", "r²SCAN single point with density of states (8 atoms, 135 k-points, 1,080-point k-mesh for the density of states): 18 s on 4 vCPUs (AMD EPYC).", "r²SCAN+SOC single point with density of states (8 atoms, 135 k-points, 1,080-point k-mesh for the density of states): 24 s on 16 vCPUs (AMD EPYC).", "Together these used 42 vCPU-minutes."]}}